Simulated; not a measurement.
{"formula": "Ti4RuBi2", "space_group": "I4/mcm", "property": "orbital make-up of the electronic states", "method": {"name": "r²SCAN, with Löwdin's projections of the states", "program": "our DFT code", "known_error": "In our tests on 61 crystals, our DFT code and VASP agreed within 0.05 eV on a centre and 1 point on a share nine times in ten, but another choice of orbitals often changes a share by 10 to 60% of itself, and typically moves a centre by 0.1 eV, or by 0.3 for an early metal's d and 0.7 for a metal's p."}, "notes": ["Our DFT code projects the states on free atoms' orbitals, made orthogonal by Löwdin's method, and our own script averages over energy, so counts and shares are approximate.", "A shell's centre is the mean energy of the middle 80% of its filled states, over all its element's atoms, and its marks are the means around their 10% and 90% points. Its count includes its share of the bonds, so a formally empty shell has one too.", "Energies are from the Fermi level, and states are counted down to −12 eV, or −17 for Ti 3d, Bi 6s and Bi 6p. A shell may have gaps between its marks, so its centre is a mean and needn't be a level. Weight in a distant band can pull a mark far out, and the centre too.", "Densities of states are of both spins, and are converged to about 5%, except beside narrow peaks and in dips. Those at the Fermi level are averaged over about 0.1 eV, so beside a steep edge they take in its tail.", "The rest of the states lies in shells that aren't named, such as most elements' outer s, or in no orbital, as between the atoms. Most metals' empty p shells aren't projected on, so their neighbours' counts and shares take in part of that weight.", "These states are calculated without spin–orbit coupling, which would split Bi 6p.", "The remaining notes are on the crystal's structure and ground state.", "r²SCAN can give a metal moments that are too large, or that the real one lacks, and can choose the wrong order."], "caution": "The crystal's structure or ground state is in some doubt; see the notes after the results.", "structure": {"cell": {"a": 10.552, "c": 5.176}, "sites": [["Ti", "16k", 0.0823, 0.1983, 0], ["Ru", "4a", 0, 0, 0.25], ["Bi", "8h", 0.1418, 0.6418, 0]], "relaxed_in": "r²SCAN", "starting_structure": "a calculated one from the Open Quantum Materials Database"}, "values": {"filled_shells": {"Ti 3d": {"electrons_per_atom": 2.9, "centre_eV": -1.75, "lower_mark_eV": -4.0, "upper_mark_eV": -0.4}, "Ru 4d": {"electrons_per_atom": 7.3, "centre_eV": -3.13, "lower_mark_eV": -4.6, "upper_mark_eV": -1.2}, "Bi 6s": {"electrons_per_atom": 1.7, "centre_eV": -11.38, "lower_mark_eV": -12.0, "upper_mark_eV": -8.3}, "Bi 6p": {"electrons_per_atom": 3.8, "centre_eV": -3.03, "lower_mark_eV": -4.9, "upper_mark_eV": -1.1}}, "states_at_the_fermi_level_per_eV_per_atom": 0.47, "mean_states_per_eV_per_atom_in_ranges_from_the_fermi_level": {"−1.5 to 0 eV": 0.86, "−0.3 to 0 eV": 0.38, "0 to 0.3 eV": 0.78, "0 to 1.5 eV": 1.24}, "shares_at_the_fermi_level_percent": {"Ti 3d": 81, "Ru 4d": 8, "Bi 6p": 5, "the rest": 6}, "states_at_the_fermi_level_per_eV_per_atom_of_its_element": {"Ti 3d": 0.66, "Ru 4d": 0.26, "Bi 6s": 0.004, "Bi 6p": 0.083}}, "ground_state": {"method": "r²SCAN", "program": "our DFT code", "energy_above_hull_meV_per_atom": 84, "magnetic_order": "ferromagnetic", "kind_of_order_is_decided_in_this_method": false}, "notes_on_the_results": {"notes": ["Within 1.5 eV of the Fermi level the density of states, per eV and atom and averaged over about 0.1 eV, is highest (1.57) at +1.30 eV. Within 1.5 eV of the Fermi level it is lowest (0.37) at −0.15 eV.", "The remaining notes are on the crystal's structure and ground state.", "The magnetic order is undecided, since the lowest states are too close to rank with confidence."]}, "run_times": {"this_property": ["Our DFT code, r²SCAN single point with density of states (14 atoms, 8×8×8 k-mesh, 14×14×14 k-mesh for the density of states, spin-polarised): 3.2 min on 16 vCPUs (Intel Xeon)."]}}